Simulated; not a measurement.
{"formula": "Fe2Rh5Pd", "space_group": "I4/mmm", "property": "relaxed structure and formation energy", "method": {"name": "r²SCAN", "program": "dft", "known_error": "On magnetic metals in our tests, it missed measured formation enthalpies by 0.08 eV per atom and volumes by 2% on average. Its competing phases and elements may have used any of our builds. Put on one zero, their energies agreed within 0.13 meV per atom in nine of ten, but about one magnetic run in fifty ended in another state."}, "notes": ["A learned potential took the relaxation's first steps, and DFT finished it. No distortion of lower symmetry was looked for, except any that an order of spins or orbitals brings, so the crystal may be unstable against one.", "The hull is built from a list of measured and predicted phases of these elements, in the same method. Most of those were relaxed by a learned potential and then loosely by DFT, which in a few left the potential's cell as it was.", "In our tests the cohesive energies of 22 transition metals missed by 0.4 eV per atom on average, and a compound carries its elements' errors in proportion.", "The states at the Fermi level are averaged over about 0.1 eV.", "A label such as Rh1 counts that element's sites, in the structure's order.", "The formation energy is relative to ferromagnetic bcc Fe, fcc Rh and fcc Pd (ferromagnetic in r²SCAN, unlike the real metal; the moments lower that metal by about 10 meV per Pd atom).", "Our list of phases has no other structure of this formula, so none was compared.", "r²SCAN puts the magnetic metals Cr, Fe and Co too low in energy beside many of their compounds, so one that has been made can seem unstable, most of all where that element is among its competing phases. In our tests, the formation energies of CoSb, Co₂P, Zr₂Co, HfCo₂, FeGe, FeSi and Cr₃Si lay about 0.1 to 0.2 eV per atom above measured ones, but those of Pt's alloys with Cr or Fe (CrPt₃, FePt, FePt₃ and Fe₃Pt) lay about as far below.", "r²SCAN can give a metal moments that are too large, or that the real one lacks, and can choose the wrong order."], "values": {"formation_energy_eV_per_atom": -0.088, "energy_above_hull_meV_per_atom": 41, "cohesive_energy_eV_per_atom": 5.17, "band_gap_eV": 0.0, "states_at_fermi_level_per_eV_per_atom": 0.73, "unenhanced_sommerfeld_coefficient_mJ_per_K2_per_mol_of_atoms": 1.73, "density_g_per_cm3": 11.16, "volume_Å3_per_atom": 13.63, "magnetic_order": "ferromagnetic", "kind_of_order_is_decided_in_this_method": true, "net_moment_μB_per_formula_unit": 8.48, "dimensions_of_bonding": 3, "is_polar": false, "nearest_neighbours_Å": {"Fe–Rh": 2.68, "Rh–Pd": 2.68, "Rh–Rh": 2.68}, "neighbours": {"Fe": "10 Rh (8 at 2.68 and 2 at 2.69 Å) and 2 Pd at 2.69 Å [cuboctahedron]", "Rh1": "8 Rh at 2.68 Å and 4 Fe at 2.69 Å [cuboctahedron]", "Rh2": "4 Fe at 2.68 Å, 6 Rh (2 at 2.68 and 4 at 2.69 Å) and 2 Pd at 2.68 Å [cuboctahedron]", "Pd": "8 Rh at 2.68 Å and 4 Fe at 2.69 Å [cuboctahedron]"}, "shortest_distances_of_other_pairs_Å": {"Fe–Fe": 3.78}, "lowest_mixture_of_other_formulas": [{"formula": "FeRh7", "space_group": "Fm-3m", "share_of_atoms": 0.548, "formation_energy_eV_per_atom": -0.065, "structure_is_from": "Alexandria"}, {"formula": "FeRh", "space_group": "Pm-3m", "share_of_atoms": 0.292, "formation_energy_eV_per_atom": -0.235, "structure_is_from": "the Materials Project"}, {"formula": "Fe2Pd7", "space_group": "Fmmm", "share_of_atoms": 0.161, "formation_energy_eV_per_atom": -0.157, "structure_is_by_analogy": true}], "energy_above_that_mixture_meV_per_atom": 41}, "structure": {"cell": {"a": 5.373, "c": 7.555}, "sites": [["Fe", "4c", 0, 0.5, 0], ["Rh", "2a", 0, 0, 0], ["Rh", "8f", 0.25, 0.25, 0.25], ["Pd", "2b", 0, 0, 0.5]], "relaxed_in": "r²SCAN", "before_relaxation": {"source": "a calculated one from the Alexandria database", "space_group": "I4/mmm", "cell": {"a": 5.405, "c": 7.631}, "sites": [["Fe", "4c", 0, 0.5, 0], ["Rh", "2a", 0, 0, 0], ["Rh", "8f", 0.25, 0.25, 0.25], ["Pd", "2b", 0, 0, 0.5]]}}, "run_times": {"relaxation_and_ground_state": ["The learned potential PET-OMat, first guess at the structure, which DFT may not use (8 atoms): 10 s on 4 vCPUs (AMD EPYC).", "r²SCAN single point, 10 runs: from 8 s (8 atoms, 432 k-points, light settings) to 28 s (16 atoms, 216 k-points, spin-polarised, light settings) on 4 vCPUs (AMD EPYC), summing to 3.0 min.", "r²SCAN single point, 6 runs (spin-polarised): from 13 s (16 atoms, 392 k-points) to 88 s (32 atoms, 256 k-points) on 16 vCPUs (AMD EPYC), summing to 3.3 min.", "r²SCAN relaxation, 6 runs (spin-polarised): from 9 s (8 atoms, 7×7×7 k-mesh, 4 steps) to 54 s (32 atoms, 100 k-points, 4 steps) on 16 vCPUs (AMD EPYC), summing to 2.4 min.", "r²SCAN single point with band energies (8 atoms, 1,024 k-points, bands at 163 k-points, spin-polarised): 14 s on 16 vCPUs (AMD EPYC).", "Together these used 1.8 vCPU-hours."]}}